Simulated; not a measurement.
{"film": "amorphous InGaZnO₄", "defect": "one H in an oxygen vacancy", "method": "Plane-wave PAW DFT in VASP 6.6.1, with the potentials In_d, Ga_d_GW, Zn, O and H, at 450 eV, in a periodic amorphous cell of about 72 metal atoms, made self-consistent at the one k-point (¼, ¼, ¼). Each run begins with a rough one in PBEsol, which in a charged cell gives a BRMIX warning, as it starts from neutral atoms. Every run is a single point at a structure that r²SCAN relaxed in our DFT code, in a cell that a learned potential had quenched. A defect's structure is a minimum from a search about one site. It needn't be the lowest there, nor its charge the stable one. The cell has one defect for about 100 O, and a uniform background cancels any charge. Its O are matched to the perfect film's by the least movement, which also names any vacant site, and a distance from the defect is from the nearest of that site and its H. r²SCAN and LAK are meta-GGAs, and HSE06 is a screened hybrid. A hyperfine coupling, as ESR or ENDOR sees it, is between the cell's one unpaired electron and a nucleus, with the atoms at rest, scalar relativity and no spin–orbit coupling. It has an isotropic (Fermi contact) part and a dipolar one, and its principal values include both. The core's polarisation is included for O, and left out for the metals. The nuclear g-factors are 5.586 for ¹H, −0.758 for ¹⁷O, 1.231 for ¹¹⁵In, 1.344 for ⁶⁹Ga and 0.350 for ⁶⁷Zn, from PySCF's table. An atom's spin is that within its own sphere, so the atoms' spins add up to less than one, and H's small sphere holds only about 37% of a neutral H atom's. The spread is the share of the atoms over which the spin lies, by the participation ratio of their spins' sizes. The pattern's standard deviation is that in field of all the ESR lines together, resolved splittings included, from the couplings of all the cell's In, Ga and H, taken as those isotopes, over all directions, at a g of 2 and in a much greater field. It isn't one line's width, and where one nucleus gives most of it, ESR may see separate lines. In, Ga and Zn count as bonded to O within 2.65, 2.35 and 2.5 Å, and to H within 2.45, 2.2 and 2.25, and H to O within 1.3.", "film's_making": "The film is modelled by 8 cubic, periodic and stoichiometric cells of 168 atoms, with no surface and no hydrogen of their own. A learned potential cooled each from a melt, at 10 K/ps from 1,900 to 700 K, at no pressure. r²SCAN relaxed the cells to zero pressure, though a cube keeps a shear stress of about 1 GPa, and aged them: it put a vacancy (neutral, and +2) or a proton at each O, or a hydride beside each metal atom, relaxed, undid that and relaxed again, and kept any form that was over 0.04 eV lower with no O–O or metal–metal bond. A wider search can still find lower ones. A sputtered or ALD film isn't made so, and its structure may differ.", "known_errors": "Such a form is almost never the stable one, and many sites have none. Of about 2,100, 99% lay over the mean of the two neighbouring charges in HSE06, and a neutral H atom by 1.7 to 3.2 eV. In eight small radicals in r²SCAN, each element's largest principal values were on average within 3% of those of PySCF with all electrons. In another, whose spin lies in a p orbital of O, r²SCAN's isotropic part there was 50% too large, and HSE06's 4%. At a Zn with spin in its d shell, the core's term that is left out can exceed the isotropic coupling. In six defects' cells in r²SCAN, four k-points moved the largest isotropic coupling by at most 3%, though in three the gap closed, so a larger cell, which wasn't tried, might not hold the electron so. LAK's and HSE06's values are at r²SCAN's structure, and would differ at their own. No second code has repeated a film.", "lab_check": "Against the largest principal values at ten nuclei, of interstitial Zn in ZnSe, H in CaF₂, muonium in MgO and the radicals ZnH, GaO and InO, HSE06's median miss was 5%, with eight within 30%, which passes our bars of 15% and three quarters. r²SCAN's was 5%, and LAK's 6%. But the only Ga and In among them, in GaO and InO, were 46 and 68% too small in HSE06, 30 and 44% in r²SCAN, and 10 and 12% in LAK. We found no measured coupling of a vacancy, or in a film.", "series": "Hyperfine couplings: single H atoms in oxygen vacancies in amorphous InGaZnO₄", "cell": {"name": "cell 1, site 157, from a later search", "atoms_with_no_defect": "In24 Ga24 Zn24 O96", "side_Å": 12.93, "film's_density_g/cm³": 5.84}, "charge": "0", "hydrogen_is": "H on metal", "metals_about_the_vacant_site_in_the_perfect_film": "GaZn2", "atoms_within_4_Å_of_the_defect_or_described_below,_by_their_numbers_in_this_cell,_xyz_in_Å": "the vacant site: -0.39 1.08 -0.67; H 167: 0.00 0.00 0.00; Zn 64: 1.16 0.20 -0.99; Ga 47: -1.07 1.63 -2.31; Zn 62: -0.50 2.82 0.25; Zn 58: -2.09 0.29 1.21; O 91: -2.82 0.51 -0.54; O 99: -1.49 -1.55 1.34; O 123: -1.15 -0.09 -2.98; O 138: -1.13 1.87 1.90; O 148: 0.98 -0.46 2.63; O 146: 2.36 1.66 -1.15; O 82: 1.17 -2.77 -0.19; O 87: 0.21 2.50 -3.31; O 139: -2.31 3.48 -0.28; O 95: 1.76 -1.17 -2.32; O 106: 0.67 4.05 -0.65; Zn 54: 0.73 1.46 2.76; Zn 48: 1.64 3.18 -2.16; Ga 26: -0.50 -1.50 2.87; Ga 34: -3.47 2.19 -1.03; Ga 38: 0.61 -2.64 -1.95; In 5: -2.63 -1.16 -1.77; O 107: -2.81 2.19 -2.75; O 132: -1.22 -2.65 -1.94; O 124: 1.47 2.98 1.84; Zn 60: 2.85 2.67 0.54; Zn 67: 2.85 -2.47 0.72; Ga 25: 0.62 2.13 -5.01; In 20: -0.07 -0.05 5.72", "about_this_form": ["In r²SCAN this form's highest filled level lies over the conduction edge or within 0.3 eV of it, so in a larger cell the band may take its electrons."], "electrons": "one more than O²⁻, OH⁻, H⁻ and H₂ need", "spin's_spread": {"r²SCAN": 0.036, "LAK": 0.034, "HSE06": 0.031}, "atom_with_the_most_spin_in_its_sphere": {"r²SCAN": "Ga 47", "LAK": "Ga 47", "HSE06": "Ga 47"}, "nuclei,_which_are_any_H_and_the_atoms_with_the_most_spin_or_contact_density": [{"nucleus": "¹H of atom 167", "neighbours_(and_how_many_O_each_metal_has)": "Zn at 1.53 Å (2 O); nearest O at 2.53 and 2.85 Å", "spin_in_s,_p_and_d": {"r²SCAN": "0.039 0.000 0.000", "LAK": "0.038 0.000 0.000", "HSE06": "0.036 0.000 0.000"}, "isotropic_coupling_MHz": {"r²SCAN": 151, "LAK": 147, "HSE06": 139}, "principal_values_MHz": {"r²SCAN": [149, 150, 155], "LAK": [144, 145, 151], "HSE06": [136, 138, 144]}}, {"nucleus": "⁶⁹Ga of atom 47", "neighbours": "O at 1.85, 1.85 and 1.88 Å; nearest metal Ga at 2.78 Å", "from_the_defect_Å": 1.86, "in_the_perfect_film": "O at 1.83, 1.83, 1.85 and 1.86 Å; nearest metal Ga at 2.83 Å", "moved_from_there_Å": 0.19, "spin_in_s,_p_and_d": {"r²SCAN": "0.126 0.121 0.004", "LAK": "0.132 0.125 0.003", "HSE06": "0.132 0.126 0.007"}, "isotropic_coupling_MHz": {"r²SCAN": 2459, "LAK": 2579, "HSE06": 2549}, "principal_values_MHz": {"r²SCAN": [2383, 2384, 2608], "LAK": [2498, 2498, 2740], "HSE06": [2470, 2471, 2707]}}, {"nucleus": "⁶⁷Zn of atom 62", "neighbours": "O at 1.92, 2.00 and 2.01 Å; nearest metal Ga at 2.89 Å", "from_the_defect_Å": 1.97, "in_the_perfect_film": "O at 1.94, 2.00, 2.05, 2.06 and 2.33 Å; nearest metal Zn at 2.98 Å", "moved_from_there_Å": 0.16, "spin_in_s,_p_and_d": {"r²SCAN": "0.015 0.024 0.014", "LAK": "0.013 0.025 0.014", "HSE06": "0.017 0.026 0.012"}, "isotropic_coupling_MHz": {"r²SCAN": 68.1, "LAK": 57.5, "HSE06": 72.3}, "principal_values_MHz": {"r²SCAN": [61.1, 63.1, 80.1], "LAK": [49.9, 52.1, 70.5], "HSE06": [65.2, 66.9, 84.8]}}, {"nucleus": "¹⁷O of atom 87", "neighbours_(and_how_many_O_each_metal_has)": "Ga at 1.79 Å (4 O), Ga at 1.85 Å (3 O), Zn at 1.95 Å (4 O)", "from_the_defect_Å": 3.06, "in_the_perfect_film": "Ga at 1.79 Å (4 O), Ga at 1.83 Å (4 O), Zn at 1.96 Å (4 O)", "moved_from_there_Å": 0.22, "spin_in_s,_p_and_d": {"r²SCAN": "0.009 0.036 0.000", "LAK": "0.009 0.039 0.000", "HSE06": "0.009 0.036 0.000"}, "isotropic_coupling_MHz": {"r²SCAN": -81.3, "LAK": -81.3, "HSE06": -83.2}, "principal_values_MHz": {"r²SCAN": [-73.7, -74.2, -96.1], "LAK": [-74.0, -74.0, -96.0], "HSE06": [-75.1, -75.7, -98.7]}}, {"nucleus": "¹⁷O of atom 139", "neighbours_(and_how_many_O_each_metal_has)": "Ga at 1.86 Å (4 O), Ga at 1.88 Å (4 O), Zn at 2.00 Å (3 O)", "from_the_defect_Å": 3.09, "in_the_perfect_film": "Ga at 1.86 Å (4 O), Ga at 1.88 Å (4 O), Zn at 2.05 Å (5 O)", "moved_from_there_Å": 0.1, "spin_in_s,_p_and_d": {"r²SCAN": "0.004 0.039 0.000", "LAK": "0.004 0.040 0.000", "HSE06": "0.004 0.037 0.000"}, "isotropic_coupling_MHz": {"r²SCAN": -32.6, "LAK": -34.1, "HSE06": -32.6}, "principal_values_MHz": {"r²SCAN": [-24.5, -24.7, -48.6], "LAK": [-26.2, -26.4, -49.6], "HSE06": [-24.7, -24.8, -48.4]}}, {"nucleus": "⁶⁹Ga of atom 25", "neighbours": "O at 1.79, 1.83, 1.85 and 1.89 Å; nearest metal Ga at 2.90 Å", "from_the_defect_Å": 4.58, "in_the_perfect_film": "O at 1.79, 1.83, 1.85 and 1.89 Å; nearest metal Ga at 2.90 Å", "moved_from_there_Å": 0.04, "spin_in_s,_p_and_d": {"r²SCAN": "0.007 0.005 0.001", "LAK": "0.007 0.005 0.001", "HSE06": "0.006 0.005 0.001"}, "isotropic_coupling_MHz": {"r²SCAN": 144, "LAK": 131, "HSE06": 125}, "principal_values_MHz": {"r²SCAN": [141, 141, 152], "LAK": [127, 127, 139], "HSE06": [121, 121, 132]}}, {"nucleus": "¹¹⁵In of atom 20", "neighbours": "O at 2.11, 2.15, 2.18, 2.26, 2.27 and 2.51 Å; nearest metal In at 3.16 Å", "from_the_defect_Å": 5.72, "in_the_perfect_film": "O at 2.11, 2.15, 2.19, 2.25, 2.28 and 2.49 Å; nearest metal Zn at 3.16 Å", "moved_from_there_Å": 0.01, "spin_in_s,_p_and_d": {"r²SCAN": "0.001 0.000 0.000", "LAK": "0.001 0.000 0.000", "HSE06": "0.001 0.000 0.000"}, "isotropic_coupling_MHz": {"r²SCAN": 34.4, "LAK": 22.5, "HSE06": 17.6}, "principal_values_MHz": {"r²SCAN": [34.2, 34.3, 34.7], "LAK": [22.3, 22.4, 22.8], "HSE06": [17.4, 17.4, 17.9]}}], "ESR_pattern's_standard_deviation_mT": {"whole": {"r²SCAN": 98.7, "LAK": 103.3, "HSE06": 102.1}, "without_the_nucleus_that_adds_most": {"r²SCAN": 9.1, "LAK": 7.1, "HSE06": 6.5}}, "run_times": ["r²SCAN single point with spin, and hyperfine couplings, in VASP (168 atoms): 1,742 s on 16 vCPUs (Intel Xeon).", "LAK single point with spin, and hyperfine couplings, in VASP (168 atoms): 2,480 s on 16 vCPUs (AMD EPYC).", "HSE06 single point with spin, and hyperfine couplings, in VASP (168 atoms): 3,762 s on 32 vCPUs (AMD EPYC)."]}